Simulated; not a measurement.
{"formula": "BaPd(IO3)4", "space_group": "P1", "property": "the gap, split-off energies, and Rashba and valley splittings of an insulator", "method": {"name": "a study of the band edges with spin–orbit coupling, starting from the crystal as relaxed in r²SCAN", "program": "dft", "settings": {"functional": "r2SCAN"}, "run_in": "r²SCAN with spin–orbit coupling", "as_run": ["The DFT code calculated the crystal again in r²SCAN with spin–orbit coupling, self-consistently and with no atom moved."], "in_general": "The DFT code finds the band edges self-consistently with spin–orbit coupling, on the ground state's structure. A Rashba or other linear coefficient is half the slope at which the spins' branches part, from where time reversal joins them. In r²SCAN, split-off energies lie typically 5% under the measurements in Carrier and Wei (arXiv:cond-mat/0403409). One giant Rashba splitting matches Sakano's photoemission (arXiv:1205.3005). The gaps are too narrow. The DFT code gives the levels and spins. Our own scripts take their differences and slopes, and take the crystal field out of a split-off energy by Hopfield's model."}, "notes": ["The DFT code calculated the crystal again in r²SCAN with spin–orbit coupling, self-consistently and with no atom moved."], "values": {"band_gap_with_spin–orbit_coupling_in_r²SCAN_in_eV": 2.28, "split-off_energy_of_the_valence_edge_in_r²SCAN_in_eV": null, "spin_splitting_at_the_valence_edge_in_r²SCAN_in_meV": 13, "linear_coefficient_of_the_valence_edge's_spin_splitting_in_r²SCAN_in_eV_Å": 0.1, "share_of_Rashba's_pattern_in_the_valence_edge's_spins_in_r²SCAN_in_%": 14, "share_of_the_valence_edge's_spins_on_one_axis_in_r²SCAN_in_%": 99, "overall_share_of_the_valence_edge's_spins_on_one_axis_in_r²SCAN_in_%": 99, "split-off_energy_of_the_conduction_edge_in_r²SCAN_in_eV": null, "spin_splitting_at_the_conduction_edge_in_r²SCAN_in_meV": 97, "linear_coefficient_of_the_conduction_edge's_spin_splitting_in_r²SCAN_in_eV_Å": null, "share_of_Rashba's_pattern_in_the_conduction_edge's_spins_in_r²SCAN_in_%": null, "share_of_the_conduction_edge's_spins_on_one_axis_in_r²SCAN_in_%": null, "overall_share_of_the_conduction_edge's_spins_on_one_axis_in_r²SCAN_in_%": null, "valley_splitting_of_the_valence_edge_in_r²SCAN_in_meV": 0}, "structure": {"cell": {"a": 5.835, "b": 7.374, "c": 8.109, "alpha": 105.35, "beta": 94.36, "gamma": 112.66}, "sites": [["Ba", "1a", 0.0008, 0.0003, 0.0003], ["Pd", "1a", 0.2191, 0.9977, 0.4747], ["I", "1a", 0.3011, 0.6928, 0.6898], ["I", "1a", 0.3075, 0.6432, 0.1739], ["I", "1a", 0.6111, 0.3441, 0.848], ["I", "1a", 0.6823, 0.308, 0.3425], ["O", "1a", 0.0326, 0.3955, 0.0943], ["O", "1a", 0.0801, 0.7809, 0.5928], ["O", "1a", 0.111, 0.7894, 0.2356], ["O", "1a", 0.1692, 0.697, 0.8862], ["O", "1a", 0.2919, 0.2109, 0.7066], ["O", "1a", 0.3401, 0.2131, 0.3528], ["O", "1a", 0.424, 0.6436, 0.3865], ["O", "1a", 0.483, 0.3109, 0.0417], ["O", "1a", 0.5765, 0.9396, 0.774], ["O", "1a", 0.6306, 0.6018, 0.8781], ["O", "1a", 0.688, 0.0639, 0.2283], ["O", "1a", 0.8121, 0.3393, 0.5637]], "relaxed_in": "r²SCAN", "starting_structure": "a measured one from the Crystallography Open Database"}, "notes_on_the_results": {"notes": ["Band gap with the coupling: 2.28 eV, indirect, from a point near k = (−0.12, 0.1, 0.46) to a point near k = (0.12, 0.29, −0.33), against 2.35 eV without it. At the conduction edge's k-point the direct gap is only 80 meV wider. Here k is in the reciprocal axes of the conventional cell.", "Without the coupling, neither edge is a threefold level that lies clear of the other bands, so no split-off energy is given.", "Spins at the valence edge: the band's two branches lie 13 meV apart. The edge lies 0.144 Å⁻¹ from the zone-boundary point k = (0, 0, 0.5), where time reversal makes them meet, and 4.9 meV higher than the band there. Near that point they part by 2αk, with a linear coefficient α of 0.10 eV Å roughly along [0 1 0] and next to nothing across it. The spins keep mostly to one axis, roughly along [2 3 1]. Their component along it makes up 99% of their squared length, with each direction of k weighted by its splitting squared. Rashba's pattern makes up 14% of the spins' squared length, with the same weights.", "Spins at the conduction edge: the band's two branches lie 97 meV apart, with their spins roughly along [1 2 0]. The edge is a valley away from the k-points at which time reversal makes them meet, so it has no linear coefficient. Of such points the band comes nearest to the edge at the zone-boundary point k = (0.5, 0, −0.5), 29 meV higher, near which its branches part by 2αk, with α of 0.27 eV Å roughly along [0 1 3] and next to nothing across it."]}, "run_times": {"this_calculation": ["r²SCAN+SOC single point with band energies (18 atoms, 36 k-points, with a search for the band edges over many further k-points): 94 s on 16 vCPUs (Intel Xeon)."]}}